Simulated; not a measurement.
{"material": "amorphous Si₇₃Al₂₇ oxynitride with 58% N", "nominal_atomic_percent": {"Al": 11.04, "N": 34.29, "O": 24.83, "Si": 29.85}, "how_its_cells_were_made": "The learned potential PET-MAD-S 1.6 cooled 6 melts of about 100 atoms (starting temperature 3700 to 4400 K) at 82 to 96 K/ps, with its pressure corrected to DFT's, to 45% of their starting temperature, and then to 300 K in a few ps. VASP, in r²SCAN+rVV10 without spin, then relaxed each glass's atoms and volume at 0 K. Springs kept the hot anions from pairing. So fast a quench leaves more disorder than a real glass has, and the composition may really crystallise or unmix.", "cell": "Number 2 of 6. One cell's values scatter about the glass's.", "atoms_in_the_cell": {"Al": 11, "N": 35, "O": 24, "Si": 30}, "structure": {"method": "A learned potential's quench, last relaxed in r²SCAN+rVV10 by our DFT code.", "cubic_cell_side_angstrom": 10.351, "positions_angstrom": {"Al": [[6.78, 6.69, 10.17], [9.25, 2.17, 7.58], [2.16, 6.78, 6.12], [9.47, 4.37, 10.09], [5.9, 3.3, 8.11], [9.6, 7.06, 9.59], [6.22, 6.95, 3.49], [1.48, 9.67, 0.01], [1.33, 4.65, 8.09], [3.35, 0.58, 1.92], [7.64, 9.31, 4.13]], "N": [[8.99, 9.39, 5.28], [6.63, 1.71, 1.3], [2.3, 4.48, 3.6], [8.3, 5.65, 9.15], [9.55, 8.19, 8.2], [5.58, 5.43, 4.24], [0.35, 8.6, 3.45], [6.33, 8.28, 4.81], [6.97, 9.32, 7.66], [1.07, 8.24, 6.2], [4.75, 2.21, 7.28], [9.91, 0.27, 7.54], [0.01, 8.67, 0.76], [9.92, 4.52, 3.67], [3.65, 2.03, 0.83], [2.98, 6.18, 7.73], [9.96, 3.79, 8.32], [8.03, 9.99, 9.82], [1.53, 0.77, 2.36], [7.69, 9.48, 2.25], [5.84, 4.87, 7.11], [5.2, 0.59, 9.29], [0.98, 0.43, 5.09], [8.48, 4.14, 1.23], [8.25, 4.81, 6.05], [1.85, 8.74, 8.81], [8.75, 1.82, 5.79], [5.74, 8.36, 10.23], [3.62, 4.16, 5.63], [3.25, 6.83, 4.63], [0.96, 5.17, 6.1], [5.55, 3.43, 9.86], [1.1, 3.41, 1.2], [0.03, 5.99, 1.73], [6.15, 3.0, 5.17]], "O": [[3.56, 4.69, 0.86], [2.67, 0.66, 7.37], [3.16, 9.49, 0.8], [2.15, 7.34, 2.17], [4.95, 0.05, 2.37], [3.31, 7.14, 10.3], [9.35, 1.61, 1.47], [3.54, 1.58, 4.98], [0.89, 6.17, 9.23], [4.75, 9.88, 6.63], [7.67, 3.03, 8.05], [2.34, 3.65, 9.12], [7.83, 6.4, 2.97], [5.19, 7.46, 7.13], [9.48, 6.79, 4.98], [2.89, 9.41, 3.66], [0.96, 0.99, 10.18], [8.26, 7.5, 0.43], [1.45, 2.68, 6.09], [7.99, 2.79, 3.35], [5.24, 5.92, 9.28], [6.88, 0.66, 4.04], [6.03, 5.74, 1.15], [4.6, 7.72, 2.34]], "Si": [[8.59, 9.09, 0.84], [0.61, 1.69, 1.26], [1.33, 10.02, 3.6], [8.88, 5.32, 2.43], [4.33, 0.68, 7.72], [5.24, 1.91, 0.18], [8.06, 2.59, 1.75], [7.48, 2.08, 4.69], [0.61, 8.95, 7.67], [6.49, 0.37, 2.36], [2.22, 1.23, 5.91], [2.69, 3.37, 0.33], [8.57, 9.53, 8.21], [9.73, 0.44, 5.77], [6.49, 4.68, 5.53], [0.56, 7.63, 2.04], [5.89, 8.71, 6.4], [8.38, 4.59, 7.79], [4.27, 8.23, 0.69], [6.36, 9.66, 9.31], [10.17, 8.22, 5.03], [5.05, 4.85, 0.23], [0.94, 4.59, 2.55], [1.96, 4.01, 5.27], [3.87, 5.24, 4.33], [4.55, 2.7, 5.7], [9.73, 5.23, 5.22], [4.76, 6.04, 7.7], [3.21, 7.84, 3.31], [2.32, 7.12, 9.04]]}}, "density": {"method": "The volume that VASP's r²SCAN+rVV10 gave after the learned potential's quench.", "known_error": "It was 4% from the measured density (root mean square) in 45 oxide glasses and dense films.", "g_per_cm3": 3.01}, "thermal_conductivity": {"method": "Calculated by the harmonic theory of Allen and Feldman, in r²SCAN+rVV10 without spin, by our plane-wave PAW DFT code. That relaxed the cell's atoms again at its volume, to 0.003 eV/Å, and found its force constants by perturbation theory, at 500 eV and Γ. They were interpolated to 4×4×4 wavevectors, with the long-ranged forces of the Born charges. A mode's diffusivity sums its couplings to the others by the heat flux, and we gave that sum's delta function a Gaussian's standard deviation of 1.7 meV, which is four spacings of the lower half of the modes. The modes have Bose–Einstein statistics, and the structure is frozen at every temperature. Anharmonicity, the long free paths of sound waves, any electrons' heat and a film's interfaces are left out.", "known_error": "It usually reads low, and it failed its check on films. For about 55 bulk oxide glasses at room temperature, it gave a median 0.8 of the measured value, and 0.65 to 1.1 for eight in ten. About a quarter of those were measured as diffusivities, which we multiplied by our own heat capacities. For 19 oxide and nitride films the median was 0.8 too, but that range was 0.5 to 1.6, and it predicted the changes between one laboratory's films no better than assuming none. In–Zn and In–Ga–Zn oxides read 0.45 to 0.75, and no oxide of Hf or Zr could be checked. Other temperatures are nearly unchecked, and the cold values can be much lower still, as Si₃N₄'s was at 100 K.", "cautions": ["Some of these results are doubtful; see the notes after them."], "at_300_k_w_per_m_k": 1.3, "along_x_y_and_z_at_300_k_w_per_m_k": [1.37, 1.35, 1.19], "by_temperature_w_per_m_k": {"100 K": 0.495, "150 K": 0.787, "200 K": 1.01, "250 K": 1.18, "300 K": 1.3, "400 K": 1.47, "500 K": 1.57, "600 K": 1.64}, "notes_on_the_results": {"cautions": ["In this cell, halving or doubling the Gaussian changes the value at 100 K by 11%."]}}, "dielectric_response": {"method": "Perturbation theory in r²SCAN+rVV10 by our DFT code, on a shifted 2×2×2 mesh, with the ions' part from the harmonic modes at Γ. One soft mode can dominate that part in a cell.", "known_error": "These weren't themselves checked against measurements. In 356 oxide cells both constants were a median 2% above those of a method in VASP, whose static constant erred by about 25% against measured oxides. That one was 1.6 to 1.8 times too high for five of nine films with much La or Zr, and only 0.4 to 0.6 of the four highest measured constants, those of Nb₂O₅, SrTa₂O₆, LaLuO₃ and a bismuth borate.", "electronic_dielectric_constant": 3.54, "static_dielectric_constant": 10.5, "mean_born_charges_e": {"Al": 2.85, "N": -2.31, "O": -1.96, "Si": 3.21}}, "run_times": ["r²SCAN+rVV10 relaxation, perturbation theory with a field and Allen–Feldman sums in our DFT code (100 atoms): 402 s on 16 vCPUs (AMD EPYC)."]}